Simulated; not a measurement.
{"property": "capture of carriers at a defect's level", "host": "wurtzite GaN", "formula": "GaN", "space_group": "P6_3mc", "defect": "In on a site of Ga next to an interstitial Ga", "symbol": "In_Ga–Ga_i", "level": "(+3/+2)", "series": ["Capture at the levels of In_Ga–Ga_i in wurtzite GaN", "Capture at the (+3/+2) level of In_Ga in wurtzite GaN, alone and with a neighbouring defect", "Capture at the (+3/+2) level of Ga_i in wurtzite GaN, alone and with a neighbouring defect"], "method": "Every value is calculated by DFT, and not measured, in our plane-wave PAW DFT code. Each is under its method's name: the screened hybrid HSE06; DD-r²SCAN, which is r²SCAN with a share of 1/ε∞ = 0.184 of unscreened exact exchange; the middle-range hybrid HISS; or plain r²SCAN, whose gap is too narrow. The cell has 156 sites, on r²SCAN's lattice, with one mean-value k-point and smooth cutoffs centred on 480 eV (HSE06 and HISS) and 510 eV (DD-r²SCAN and r²SCAN). Each charge's start came from a search of many sites, shapes and spins in r²SCAN and HSE06, on an earlier build. HSE06 relaxed those starts. To find two states that a downhill path joins, one charge's structure is then given the other charge and relaxed. Each method relaxed both states at those spins, and followed each along the line through the minima, with closed shells kept unpolarised. Lower electronic states were searched for at both minima's structures, and not at the other points. The points take a looser SCF tolerance than the default, which moved a test's energy by under 0.2 meV. Where the carrier leaves its orbital on the defect, the difference of the two curves is extended as a straight line. Levels have Kumagai and Oba's correction (Phys. Rev. B 89, 195205), and count from that method's own band edges. The ions beyond the cell are added, as a second vibration that a point charge displaces, to the relaxation energies, Huang–Rhys factors, light, barriers and cross-sections. Cross-sections follow Alkauskas, Yan and Van de Walle (Phys. Rev. B 90, 075202), on each method's anharmonic curves. All take HSE06's electron–phonon coupling with the bands within 26 meV of the edge, uncorrected for the cell's charge, and a point charge's Sommerfeld factor at HSE06's harmonic mean mass. That analysis is by our own code. There is no spin–orbit coupling, dispersion term, vibrational entropy or narrowing of the gap by vibrations.", "lab_check": {"result": "This kind missed most of the marks that were set before it was compared with measurements. Only its levels passed. The figures are HSE06's, mostly for Si, Ge and GaN, and no gate oxide or silicon nitride was checked.", "levels": "Passed in HSE06 and DD-r²SCAN, and missed in the other two. 55 of 57 were found, and missed by 0.13 eV on average (10% of the gap), and by up to 0.67. DD-r²SCAN's missed by 0.13, HISS's by 0.18 and r²SCAN's by 0.28. Differences within a host missed by 0.14 eV, which is 90% of their mean size, though those over 0.2 eV had the right sign in 93% of pairs. The only three in oxides (Ga₂O₃ and ZnO) were all about 0.4 eV too shallow (34 to 71% of their depth). HSE06's gaps of GaN and AlN are 8% too narrow, and the other hybrids' 5 to 16% too wide. Oxides' gaps may be further off.", "relaxation_energies": "Missed. 20 were too large by 0.17 eV on average (53% of the measured mean), as an offset and not a factor, and the other hybrids' were larger still. In GaN about 0.07 eV of that comes from how the measured ones are defined. Changes within a host were good to 28%, and those over 0.1 eV had the right sign in 96% of pairs. Ten phonon energies were 37% too low, largely as they leave out the ions beyond the cell.", "light": "Missed. All 16 energies were too low, by 0.45 eV on average (17%; DD-r²SCAN's missed by 12% and HISS's by 11%) and by up to 1.3 in ZnO, though changes over 0.2 eV within a host all had the right sign. Ten widths in GaN were within 11% on average, but their order was unreliable.", "cross_sections": "Missed badly. 30 of 44 got a value. The 16 that release under three times their relaxation energy were off by a median factor of 10, and by up to 10⁵. The other 14 were off by a median factor of about 6,000, and by up to 10¹⁰ or more, nearly all too low, as were all 7 at attractive centres.", "barriers": "Missed. The cross-sections' own had a value for only 11, which missed by 0.02 eV on average, or as much as their size. Of the 16 classical barriers on the curves, 8 were under 0.1 eV, and the rest were 0.12 to 2.3 eV. So a high barrier or a small cross-section here doesn't show that the real capture is slow."}, "known_error": "A random sample, of 69 levels of 25 defects, was repeated in HSE06 in a cell about twice as large, at one k-point. In gaps over 2 eV the levels moved by 0.3% of the gap on average, the relaxation energies by 1.5% of their mean and the barriers by 5% of theirs. In narrower gaps those were 1.3%, 7% and 27%, the last mostly in a few cases. Cross-sections typically moved under twofold, but at worst by over 10⁵ (in Ge). By the later, fuller set of those repeats, about one in nine distances between the minima, and one in seven Huang–Rhys factors, moved by 10% or more. Searching 26 crossings in all coordinates changed their barriers by about 20% of their mean, and lowered 5 by over 0.1 eV. In a small cell, VASP's HSE06 repeated 172 sums of the two relaxation energies to 0.3% of their mean in the wider gaps, and to 0.5% in the narrower. In one more it ended in another electronic state, and was 55% higher. A barrier that rests on an extended curve is rough. Searching 61 defects again, with three times the random moves, found a lower state at 7 of their 183 stable charges (4%).", "definitions": "Q is the mass-weighted distance along the straight line from the higher charge's minimum (x = 0) to the lower's (x = 1). A charge's relaxation energy is its energy at the other's structure above its own minimum. Its phonon energy is from the cell's curvature along Q about that minimum, and its Huang–Rhys factor counts the phonons in its relaxation. A barrier on the curves is the least classical energy at which the two states meet, with the carrier at its band's edge. Tunnelling or a crossing off the line can make a real activation energy far lower, and a repulsive centre's field adds to it. Marcus's is (released − λ)²/4λ, for the mean relaxation energy λ, where the two are within twofold. A capture is inverted if it releases more than the final charge's relaxation energy. Light's energies are vertical ones, between the level and that band's edge. They're given where they lie in the gap and both charges keep the carrier on the defect, and don't show that it glows. A width is at half height, for a Gaussian. It takes one vibration along the line for all those in the cell, and so is narrower than they would give wherever soft and stiff ones both take part. A cross-section is for direct capture by many phonons alone, into one final structure, and is the coefficient over √(3kT/m), with the density-of-states mass. It leaves out capture through excited or hydrogen-like states, other vibrations, Auger capture and light, so a real one can be far larger. The carrier is taken to be in its band, though many oxides trap holes by themselves. A host's atom between the sites, with an empty site beside it, has sometimes just swung aside by about 1 Å, with its bonds whole. A small v is a vacancy.", "notes_with_values_in_HSE06_unless_they_name_another_method": ["Some of these results are doubtful; see the notes after them."], "band_gap_eV": {"HSE06": 3.21, "DD-r²SCAN": 3.69, "HISS": 4.06, "r²SCAN": 2.36}, "level_above_valence_band_eV": {"HSE06": 2.05, "DD-r²SCAN": 2.2, "HISS": 2.38, "r²SCAN": 1.42}, "distance_between_the_minima_u½Å": {"HSE06": 5.02, "DD-r²SCAN": 4.95, "HISS": 4.93, "r²SCAN": 4.66}, "longest_move_of_an_atom_Å": {"HSE06": 0.37, "DD-r²SCAN": 0.37, "HISS": 0.39, "r²SCAN": 0.34}, "part_of_each_relaxation_energy_from_ions_beyond_the_cell_eV": 0.14, "states": [{"charge": 3, "net_spin_μB": 0, "structure_in_HSE06": "One Ga lies between the sites, with 4 N at 1.92 to 2.31 Å and 6 Ga at 2.38 to 2.62 Å. One In lies on a 4-fold site of Ga, with 4 N at 2.08 to 2.20 Å. Those two atoms are 4.11 Å apart.", "relaxation_energy_eV": {"HSE06": 1.06, "DD-r²SCAN": 1.09, "HISS": 1.17, "r²SCAN": 0.94}, "phonon_energy_meV": {"HSE06": 22, "DD-r²SCAN": 23, "HISS": 23, "r²SCAN": 22}, "Huang_Rhys_factor": {"HSE06": 42.0, "DD-r²SCAN": 43.0, "HISS": 45.0, "r²SCAN": 38.0}}, {"charge": 2, "net_spin_μB": 1, "structure_in_HSE06": "One Ga lies between the sites, with 3 N at 1.88 to 2.00 Å and 6 Ga at 2.38 to 2.64 Å. One In lies on a 4-fold site of Ga, with 4 N at 2.09 to 2.16 Å. Those two atoms are 4.11 Å apart. Of the host's other atoms, these have drawn apart: Ga–N from 1.95 to 2.82 Å.", "relaxation_is_a_rough_one_from_an_extended_curve_in": "HSE06, DD-r²SCAN and r²SCAN", "relaxation_energy_eV": {"HSE06": 0.82, "DD-r²SCAN": 0.93, "HISS": 1.0, "r²SCAN": 0.7}, "phonon_energy_meV": {"HSE06": 18, "DD-r²SCAN": 19, "HISS": 21, "r²SCAN": 18}, "Huang_Rhys_factor": {"HSE06": 38.0, "DD-r²SCAN": 42.0, "HISS": 43.0, "r²SCAN": 32.0}}], "electron_capture": {"reaction": "In_Ga–Ga_i(+3) + e⁻ → In_Ga–Ga_i(+2)", "centre": "attractive", "energy_released_eV": {"HSE06": 1.17, "DD-r²SCAN": 1.49, "HISS": 1.68, "r²SCAN": 0.95}, "barrier_rests_on_an_extended_curve_in": "HSE06, DD-r²SCAN, HISS and r²SCAN", "barrier_on_the_curves_eV": {"HSE06": 0.07, "HISS": "0.2 to 0.3, by where the extension begins", "r²SCAN": 0.04}, "Marcus's_barrier_eV": {"HSE06": 0.01, "DD-r²SCAN": 0.06, "HISS": 0.08, "r²SCAN": 0.0}, "emitted_light_eV": {"HISS": 0.67}, "its_width_at_0_K_eV": {"HISS": 0.34}, "absorbed_light_that_frees_the_carrier_eV": {"HSE06": 2.23, "DD-r²SCAN": 2.58, "HISS": 2.84, "r²SCAN": 1.89}, "doubts_on_the_cross_section": "A value over 2.1e-13 cm² passes what s-wave scattering allows at 300 K, so it only shows that the capture is very fast.", "direct_multiphonon_cross_section_at_300_K_cm²": {"HSE06": 1.7e-12, "DD-r²SCAN": 2.4e-13, "r²SCAN": 3.3e-12}, "its_range_among_the_hybrids_in_decades": 0.9, "in_HSE06": {"coupling_eV_per_u½Å": 0.11, "coupling_taken_at": "In_Ga–Ga_i(+2)", "Sommerfeld_factor_at_300_K": 22.0, "coefficient_at_300_K_cm³_per_s": 4.4e-05, "cross_section_cm²": {"150 K": 2.4e-12, "450 K": 1.5e-12}, "its_activation_energy_near_300_K_eV": -0.01}}, "hole_capture": {"reaction": "In_Ga–Ga_i(+2) + h⁺ → In_Ga–Ga_i(+3)", "centre": "repulsive", "energy_released_eV": {"HSE06": 2.05, "DD-r²SCAN": 2.2, "HISS": 2.38, "r²SCAN": 1.42}, "barrier_on_the_curves_eV": {"r²SCAN": 0.09}, "Marcus's_barrier_eV": {"HSE06": 0.33, "DD-r²SCAN": 0.35, "HISS": 0.39, "r²SCAN": 0.11}, "emitted_light_eV": {"HSE06": 0.99, "DD-r²SCAN": 1.11, "HISS": 1.21, "r²SCAN": 0.48}, "its_width_at_0_K_eV": {"HSE06": 0.37, "DD-r²SCAN": 0.38, "HISS": 0.39, "r²SCAN": 0.36}, "absorbed_light_that_frees_the_carrier_eV": {"HISS": 3.39}, "doubts_on_the_cross_section": "A point charge overstates the repulsion of so heavy or weakly screened a carrier.", "direct_multiphonon_cross_section_at_300_K_cm²": {"HSE06": 2e-24, "DD-r²SCAN": "under 1e-24", "HISS": "under 1e-24", "r²SCAN": 8.2e-22}, "in_HSE06": {"coupling_eV_per_u½Å": 0.0069, "coupling_taken_at": "In_Ga–Ga_i(+2)", "Sommerfeld_factor_at_300_K": 7.2e-05, "coefficient_at_300_K_cm³_per_s": 2e-17, "cross_section_cm²": {"150 K": "under 1e-24", "450 K": 4.8e-23}}}, "agreement_between_methods": {"the_level_lies": {"in the gap's upper half": "HSE06, DD-r²SCAN, HISS and r²SCAN"}, "the_lower_barrier_on_the_curves_is": {"the electron's": "HSE06, DD-r²SCAN and r²SCAN"}, "the_electron's_capture_is": {"inverted": "HSE06, DD-r²SCAN, HISS and r²SCAN"}, "the_hole's_capture_is": {"inverted": "HSE06, DD-r²SCAN, HISS and r²SCAN"}, "range_of_λ_among_the_hybrids_as_percent_of_its_mean": 15}, "atoms_in_HSE06": {"orbital_that_takes_the_carrier": "By Löwdin's projections at x = 0.5 and one k-point, which can make like atoms differ, it has 31% on Ga1 (mostly s), 10% on N7 (mostly p), 8% on N2 (mostly p) and 7% on N8 (mostly p), and 9% on the half of the atoms that is furthest from the defect.", "bonds_and_near_distances_that_change_most_Å_from_+3_to_+2": ["Ga2–N2 2.168 → 2.818", "N7–Ga1 2.314 → 2.663", "N2–Ga6 2.038 → 1.929", "Ga5–Ga1 2.618 → 2.510", "Ga7–N7 2.054 → 1.959", "Ga3–Ga1 2.388 → 2.477"], "columns": "atom | place at x = 0, in Å from the defect's middle | move to x = 1, in Å | moments at x = 0 and 1, in μB | Bader charges likewise", "nearest_atoms": ["Ga1 | -1.66 -0.95 -0.76 | -0.14 0.14 0.16 | 0.00 0.26 | 1.63 1.15", "In1 | 1.66 0.95 0.76 | 0.00 0.00 0.01 | 0.00 0.01 | 1.62 1.61", "N1 | -0.14 -0.08 0.03 | 0.01 0.04 0.05 | 0.00 0.04 | -1.70 -1.69", "N2 | -3.11 -0.01 0.10 | -0.01 0.00 0.37 | 0.00 0.12 | -1.70 -1.68", "N3 | -1.56 -2.69 0.09 | -0.02 0.02 0.03 | 0.00 0.04 | -1.70 -1.70", "N4 | 1.63 2.92 0.07 | 0.01 0.01 0.01 | 0.00 0.00 | -1.65 -1.66", "N5 | 3.35 -0.05 0.07 | 0.01 0.00 0.01 | 0.00 0.00 | -1.65 -1.66", "N6 | 1.62 0.93 2.85 | 0.02 0.00 0.02 | 0.00 0.01 | -1.65 -1.66", "N7 | -3.06 -1.77 -2.40 | -0.11 -0.13 -0.20 | 0.00 0.12 | -1.67 -1.65", "Ga2 | -3.31 0.17 -2.06 | 0.15 -0.14 -0.29 | 0.00 0.07 | 1.64 1.54", "Ga3 | -1.50 -2.95 -2.05 | -0.03 0.13 0.04 | 0.00 0.02 | 1.64 1.64", "Ga4 | 0.18 0.10 -2.03 | -0.07 -0.04 0.02 | 0.00 0.02 | 1.65 1.66", "N8 | -1.55 0.93 -2.46 | 0.06 0.09 -0.13 | 0.00 0.10 | -1.67 -1.65", "Ga5 | -1.58 1.09 0.89 | 0.01 0.04 0.10 | 0.00 0.01 | 1.67 1.66", "Ga6 | -4.77 0.97 0.77 | 0.01 -0.01 0.04 | 0.00 0.01 | 1.70 1.72", "Ga7 | -3.12 -1.80 -4.45 | -0.02 -0.06 -0.10 | 0.00 0.01 | 1.69 1.69"]}, "curves_in_HSE06": {"columns": "x | Q in u½Å | the cell's energy in eV above its own minimum, of In_Ga–Ga_i(+3) | of In_Ga–Ga_i(+2). Brackets mark a point that the curve leaves out, as one charge's electrons are changing their state there or before it, and a dash one that wasn't obtained.", "points": ["-0.90 | -4.51 | 2.670 | (3.495)", "-0.73 | -3.64 | 1.462 | (2.284)", "-0.53 | -2.66 | 0.651 | (1.460)", "-0.35 | -1.75 | 0.239 | (1.019)", "0.00 | 0.00 | 0.000 | (0.610)", "0.25 | 1.25 | 0.078 | 0.404", "0.50 | 2.51 | 0.271 | 0.208", "0.75 | 3.76 | 0.551 | 0.058", "1.00 | 5.02 | 0.914 | 0.000", "1.40 | 7.01 | 1.683 | 0.180", "1.72 | 8.61 | 2.500 | 0.617", "2.06 | 10.33 | 3.606 | 1.409", "2.41 | 12.12 | 5.042 | 2.604"]}, "host_crystal": {"primitive_cell_Å": ["3.1839 0.0000 0.0000", "-1.5920 2.7574 0.0000", "0.0000 0.0000 5.1846"], "supercell_matrix": [[3, -1, 1], [-2, -3, 2], [1, -2, -2]], "nearest_image_Å": 12.6, "means_over_directions_in_r²SCAN": {"optical_permittivity": 5.43, "static_permittivity": 9.95, "mean_longitudinal_optical_phonon_meV": 91}, "masses_of_one_band_and_valley_in_HSE06": {"electron": {"density_of_states": 0.2, "harmonic_mean": 0.2}, "hole": {"density_of_states": 1.4, "harmonic_mean": 0.51}}}, "notes_on_the_results": {"notes_with_values_in_HSE06_unless_they_name_another_method": ["In_Ga–Ga_i(+2) is never the lowest charge (a negative U), by at least 0.03 eV: +3 and +1 are equal at 2.02 eV from the valence band's edge."]}, "run_times": ["HSE06 relaxation and search for lower electronic states in our DFT code, 3 runs (157 atoms): 19 to 24 s each on one H100.", "HSE06 in our DFT code: both charges' relaxations, the points of both curves, and the searches for lower electronic states (157 atoms): 170 s on one H100.", "HSE06 relaxation of the perfect supercell, and band edges in the primitive cell, in our DFT code (156 atoms): 19 s on one H200.", "HSE06 electron–phonon couplings with the band edges in our DFT code (157 atoms): 114 s on one H100.", "DD-r²SCAN in our DFT code: both charges' relaxations, the points of both curves, and the searches for lower electronic states (157 atoms): 229 s on one H100.", "DD-r²SCAN relaxation of the perfect supercell, and band edges in the primitive cell, in our DFT code (156 atoms): 17 s on one H200.", "HISS in our DFT code: both charges' relaxations, the points of both curves, and the searches for lower electronic states (157 atoms): 212 s on one H100.", "HISS relaxation of the perfect supercell, and band edges in the primitive cell, in our DFT code (156 atoms): 28 s on one H200.", "r²SCAN in our DFT code: both charges' relaxations, the points of both curves, and the searches for lower electronic states (157 atoms): 902 s on 32 vCPUs (AMD EPYC 9755).", "r²SCAN relaxation of the perfect supercell, and band edges in the primitive cell, in our DFT code (156 atoms): 12 s on one H200."]}